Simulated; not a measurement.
{"formula": "TiNb4Sn", "space_group": "Cmmm", "property": "Mössbauer parameters", "of": {"nucleus": "119Sn"}, "method": {"name": "r²SCAN", "program": "dft", "known_error": "In our tests its isomer shifts missed 27 measured ones by 0.12 mm/s on average, and its splittings were typically a quarter off, and too large for tin(II)."}, "notes": ["The parameters are for atoms at rest. Velocities are for the γ ray of 23.87 keV. The splitting has the sign of eQVzz, for the excited level's tabulated quadrupole moment Q of −132 mb (Stone, IAEA, INDC(NDS)-0833, 2021).", "The hyperfine field rests on the calculated magnetic order, leaves out its orbital and dipolar parts, and isn't given as a value. At Sb in Pd₂MnSb it was 15% too large (Phys. Rev. C 13, OSTI 7362589).", "The isomer shift is against CaSnO₃ or SnO₂, from the density at the nucleus by a straight line that is fitted to the measured shifts of 27 sites. How well it ranks similar crystals hasn't been tested.", "Spin–orbit coupling is left out, which can move the gradients at and beside Sn. In our tests it moved some heavy elements' by next to nothing, and Bi's in Bi₂Se₃ by over half.", "The gradients are those of the magnetic state, whose order, uneven filling of the orbitals or slight distortion can give a site a gradient or an asymmetry that the structure's symmetry forbids.", "Where the asymmetry is near 1, the signs and Vzz's axis say little.", "The remaining notes are on the crystal's structure and ground state.", "r²SCAN can give a metal moments that are too large, or that the real one lacks, and can choose the wrong order."], "caution": "The crystal's structure or ground state is in some doubt; see the notes after the results.", "structure": {"cell": {"a": 3.492, "b": 13.785, "c": 4.579}, "sites": [["Ti", "2a", 0, 0, 0], ["Nb", "4i", 0, 0.3347, 0], ["Nb", "4j", 0, 0.1685, 0.5], ["Sn", "2c", 0.5, 0, 0.5]], "relaxed_in": "r²SCAN", "starting_structure": "a calculated one from the Alexandria database"}, "values": {"sites": {"Sn": {"isomer_shift_mm_per_s": 1.52, "quadrupole_splitting_mm_per_s": -0.33, "Vzz_1e21_V_per_m2": 3.52, "asymmetry": 0.94, "Vzz_axis": "along a", "contact_hyperfine_field_T": null}}}, "ground_state": {"method": "r²SCAN", "program": "dft", "energy_above_hull_meV_per_atom": 49, "magnetic_order": "antiferromagnetic", "kind_of_order_is_decided_in_this_method": false}, "notes_on_the_results": {"notes": ["At Sn the calculation gives a contact hyperfine field of zero.", "By Löwdin's projections, Sn's valence shell holds 1.27 s and 3.16 p electrons, of which the p orbital along the axis of Vzz holds 0.99 electrons, and the two across it 1.08 each on average. These counts move charge from anions to cations, so they compare only between sites with like neighbours, and to about 0.03 electron. In our tests an imbalance of under 0.2 electron followed the gradient poorly. In a few test crystals an s electron was worth about +3.6 mm/s of shift, and a p electron −0.4.", "The remaining notes are on the crystal's structure and ground state.", "The magnetic order is undecided, since the lowest states are too close to rank with confidence."]}, "run_times": {"this_property": ["r²SCAN single point with electric field gradients, 2 runs (12 atoms, spin-polarised): 44 s (420 k-points) and 82 s (864 k-points) on 16 vCPUs (AMD EPYC).", "r²SCAN single point (12 atoms, 480 k-points, spin-polarised): 64 s on 16 vCPUs (AMD EPYC).", "Together these used 51 vCPU-minutes."]}}